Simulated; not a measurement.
{"material": "amorphous Ge₅₀Zn₄₀Al₁₀ oxide", "family": "optical oxide films and glasses", "design": {"base": "Ge", "second": "Al", "second_percent": 10, "third": "Zn", "third_percent": 40, "fourth": null, "fourth_percent": 0}, "nominal_atomic_percent": {"Al": 3.92, "Ge": 19.61, "O": 60.78, "Zn": 15.69}, "method": "One cell of this glass, which learned potentials quenched from the melt and DFT then relaxed. One cell's values scatter about the glass's. Springs kept the hot anions from pairing. So fast a quench leaves more disorder than a real glass has, and the composition may really crystallise or unmix. VASP then calculated the cells in r²SCAN+rVV10 at one k-point, without spin. A learned potential proposes how the ions follow a strain or a field, and directions in which it slides are pinned. That can leave one cell's modulus a fifth too high. The moduli are Voigt's averages, an upper bound. Neighbours are counted within 1.32 times the cation's usual distance to its three nearest anions, and their means are over the cations. The mean bond length averages each kind of bond's median. The formation energy is from the elements' crystals and molecules, with no correction. The electrons' responses are plain r²SCAN's. The spectrum is of independent electrons on a finer mesh, with the empty bands raised by HSE06's shift. Tauc's line is fitted where α is 30,000 to 200,000 per cm, and no gap is given where it ends well below the cells' lowest transitions. The index is at 633 nm, from ε∞ in a finite field, with that spectrum's dispersion.", "check_against_measurements": {"summary": "Against measurements on dense films and bulk glasses of oxides and oxynitrides, this method's mean error, and its root-mean-square error in a change, were: density 1% low and 5% (45 cases); Young's modulus 18% low and 21% (29 cases); index 1% high and 3% (34 cases); dielectric constant κ 3% low and 37% (76 cases); Tauc gap 13% low and 23% (31 cases, and 1 with no value). Over amorphous materials of all sorts, they were 1% high and 2% for 50 bond lengths, and 1% high and 13% for 53 coordination numbers. No formation energy or thermal conductivity was compared.", "properties": {"density": {"bar": "met", "least_change_taken_as_resolved": "12%"}, "Young's modulus": {"bar": "missed, with an error in a change of 21% (23% among films), against a bar of 11% and 64% for predicting no change", "least_change_taken_as_resolved": "26%"}, "refractive index": {"bar": "missed, with an error in a change of 4.1% among films, against a bar of 3.5% and 19% for predicting no change", "least_change_taken_as_resolved": "7%"}, "dielectric constant κ": {"bar": "missed, with an error in a change of 37% (45% among films), against a bar of 15% and 90% for predicting no change", "least_change_taken_as_resolved": "57%"}, "Tauc gap": {"bar": "missed, with an error in a change of 23%, against a bar of 9% and 39% for predicting no change", "least_change_taken_as_resolved": "26%"}, "mean bond length": {"bar": "missed, with an error in a change of 2.7% among films, against a bar of 2% and 22% for predicting no change", "least_change_taken_as_resolved": "4%"}, "mean coordination number": {"bar": "missed, with an error in a change of 13% (15% among films), against a bar of 10% and 69% for predicting no change", "least_change_taken_as_resolved": "17%"}}}, "atoms_in_the_cell": {"Al": 4, "Ge": 20, "O": 62, "Zn": 16}, "density_g_per_cm3": 4.783, "youngs_modulus_gpa": 90.544, "mean_coordination": 4.55, "mean_bond_length_angstrom": 1.887, "formation_energy_ev_per_atom": -1.833, "bulk_modulus_gpa": 68.446, "shear_modulus_gpa": 35.382, "failures": [], "structure_from_the_learned_potential": {"cubic_cell_side_angstrom": 10.799, "positions_angstrom": {"Al": [[9.357, 2.153, 2.782], [4.193, 2.109, 4.936], [1.93, 6.15, 4.986], [7.683, 8.069, 2.24]], "Ge": [[7.139, 7.885, 5.305], [3.844, 6.868, 8.938], [4.433, 7.531, 6.152], [1.011, 2.948, 4.619], [10.134, 10.203, 2.667], [10.088, 3.877, 0.214], [1.717, 8.81, 3.246], [6.444, 0.569, 1.534], [8.479, 7.748, 8.221], [2.455, 8.559, 0.218], [8.048, 2.674, 8.755], [6.863, 10.597, 9.104], [8.149, 6.137, 10.554], [5.757, 5.6, 1.55], [1.965, 2.479, 10.432], [10.133, 8.615, 0.045], [8.888, 0.021, 5.625], [0.794, 6.401, 7.804], [8.619, 3.155, 5.821], [2.902, 10.261, 5.891]], "O": [[2.192, 0.288, 7.261], [6.506, 3.405, 8.83], [4.322, 4.741, 1.075], [8.008, 1.5, 5.913], [3.826, 7.512, 10.56], [4.408, 0.385, 5.895], [10.271, 7.411, 8.395], [0.84, 7.788, 0.348], [10.335, 10.016, 9.834], [9.257, 9.021, 1.602], [3.47, 6.007, 5.906], [10.103, 10.037, 6.552], [7.129, 4.116, 6.047], [4.81, 7.852, 7.869], [0.668, 6.79, 6.084], [9.47, 0.432, 3.973], [2.454, 1.92, 4.525], [0.848, 1.758, 9.256], [6.81, 9.698, 2.537], [8.875, 3.498, 4.103], [5.39, 8.503, 4.926], [5.993, 7.325, 1.782], [5.253, 1.247, 3.701], [4.914, 10.548, 1.122], [7.563, 6.31, 8.753], [1.02, 10.092, 2.064], [6.704, 5.164, 0.11], [7.39, 0.02, 0.013], [5.584, 2.252, 1.03], [10.731, 8.831, 3.838], [7.939, 7.352, 3.852], [9.894, 0.854, 1.58], [8.485, 6.549, 1.498], [2.473, 10.039, 10.099], [2.108, 7.192, 3.66], [9.621, 5.276, 10.112], [10.669, 2.615, 5.928], [3.525, 2.435, 9.584], [0.352, 2.306, 3.15], [7.625, 1.613, 2.434], [4.107, 2.904, 6.566], [4.515, 3.62, 3.939], [9.143, 2.6, 10.168], [2.942, 8.541, 6.129], [1.448, 4.583, 4.54], [1.302, 4.696, 7.83], [8.073, 0.947, 8.486], [2.615, 1.861, 1.182], [3.012, 8.694, 1.891], [8.525, 7.537, 6.431], [9.392, 3.741, 1.766], [6.584, 4.856, 2.943], [9.123, 3.467, 7.607], [6.053, 6.466, 5.985], [8.638, 7.904, 10.185], [7.496, 9.733, 5.359], [4.444, 5.233, 8.658], [2.132, 7.182, 8.605], [5.224, 0.299, 8.912], [2.391, 10.195, 4.179], [7.391, 9.162, 8.26], [1.031, 3.895, 0.103]], "Zn": [[9.302, 0.67, 10.6], [0.319, 2.978, 7.79], [3.945, 3.074, 2.073], [4.039, 1.373, 7.733], [1.076, 10.586, 8.734], [6.434, 5.089, 7.669], [8.546, 5.153, 2.921], [4.919, 8.883, 2.038], [5.187, 3.552, 10.296], [3.264, 4.433, 7.249], [5.737, 4.834, 4.839], [10.314, 8.304, 5.685], [6.288, 2.851, 3.013], [3.979, 0.518, 10.497], [1.829, 0.995, 2.775], [5.89, 10.487, 4.528]]}}, "structure_relaxed_by_dft": {"cubic_cell_side_angstrom": 10.77, "positions_angstrom": {"Al": [[9.344, 2.167, 2.77], [4.187, 2.116, 4.927], [1.918, 6.116, 4.983], [7.674, 8.048, 2.22]], "Ge": [[7.133, 7.85, 5.276], [3.857, 6.854, 8.915], [4.42, 7.528, 6.124], [1.004, 2.901, 4.629], [10.098, 10.186, 2.651], [10.067, 3.893, 0.227], [1.703, 8.765, 3.226], [6.437, 0.573, 1.53], [8.456, 7.731, 8.193], [2.457, 8.527, 0.214], [8.021, 2.676, 8.737], [6.851, 10.566, 9.074], [8.116, 6.119, 10.507], [5.721, 5.59, 1.535], [1.951, 2.467, 10.403], [10.109, 8.579, 0.028], [8.888, 0.027, 5.627], [0.79, 6.375, 7.809], [8.57, 3.145, 5.809], [2.889, 10.256, 5.863]], "O": [[2.172, 0.319, 7.229], [6.46, 3.369, 8.793], [4.275, 4.744, 1.054], [7.959, 1.484, 5.907], [3.851, 7.499, 10.538], [4.413, 0.383, 5.88], [10.254, 7.412, 8.393], [0.842, 7.748, 0.359], [10.305, 9.978, 9.784], [9.229, 8.996, 1.586], [3.464, 5.994, 5.885], [10.095, 10.013, 6.574], [7.069, 4.093, 6.019], [4.809, 7.851, 7.843], [0.668, 6.759, 6.085], [9.461, 0.449, 3.973], [2.449, 1.876, 4.547], [0.819, 1.743, 9.246], [6.811, 9.674, 2.538], [8.865, 3.502, 4.103], [5.379, 8.485, 4.875], [5.986, 7.314, 1.758], [5.275, 1.277, 3.713], [4.89, 10.531, 1.149], [7.532, 6.283, 8.715], [1.012, 10.048, 2.037], [6.682, 5.13, 0.108], [7.373, 0.01, 0.013], [5.572, 2.259, 1.032], [10.69, 8.813, 3.834], [7.937, 7.298, 3.824], [9.877, 0.868, 1.567], [8.469, 6.539, 1.471], [2.466, 10.011, 10.064], [2.057, 7.134, 3.636], [9.61, 5.28, 10.071], [10.626, 2.537, 5.927], [3.507, 2.44, 9.542], [0.371, 2.303, 3.129], [7.623, 1.617, 2.422], [4.125, 2.911, 6.55], [4.447, 3.629, 3.915], [9.107, 2.62, 10.155], [2.926, 8.532, 6.114], [1.43, 4.54, 4.6], [1.292, 4.663, 7.835], [8.083, 0.941, 8.474], [2.615, 1.834, 1.172], [3.011, 8.652, 1.893], [8.521, 7.495, 6.406], [9.37, 3.765, 1.781], [6.549, 4.851, 2.941], [9.087, 3.485, 7.581], [6.034, 6.458, 5.963], [8.59, 7.897, 10.142], [7.509, 9.689, 5.333], [4.448, 5.215, 8.633], [2.137, 7.158, 8.602], [5.207, 0.297, 8.895], [2.404, 10.151, 4.143], [7.362, 9.145, 8.199], [1.044, 3.894, 0.124]], "Zn": [[9.299, 0.681, 10.549], [0.304, 2.95, 7.771], [3.911, 3.084, 2.067], [4.052, 1.382, 7.722], [1.059, 10.54, 8.68], [6.392, 5.068, 7.641], [8.521, 5.189, 2.954], [4.914, 8.867, 2.066], [5.158, 3.551, 10.264], [3.241, 4.412, 7.235], [5.671, 4.83, 4.825], [10.299, 8.278, 5.675], [6.294, 2.863, 2.992], [3.964, 0.516, 10.484], [1.843, 0.964, 2.763], [5.909, 10.476, 4.529]]}}, "run_times": ["melt and quench on the learned potential PET-MAD-S 1.6, 6 runs (102 atoms): 2,289 to 3,006 s each on 16 vCPUs (AMD EPYC, Intel Xeon).", "r²SCAN+rVV10 relaxation in VASP, 6 runs (102 atoms): 550 to 2,460 s each on 16 vCPUs (AMD EPYC, Intel Xeon).", "r²SCAN response to a field in VASP, 4 runs (102 atoms): 1,514 to 2,865 s each on 16 vCPUs (AMD EPYC, Intel Xeon).", "r²SCAN+rVV10 force constants in VASP, 4 runs (102 atoms): 1,132 to 1,960 s each on 16 vCPUs (AMD EPYC).", "r²SCAN+rVV10 elastic constants in VASP, 6 runs (102 atoms): 1,678 to 2,892 s each on 16 vCPUs (AMD EPYC, Intel Xeon).", "HSE06 levels in VASP, 4 runs (102 atoms): 215 to 306 s each on 16 vCPUs (AMD EPYC, Intel Xeon).", "r²SCAN optical spectrum in VASP, 4 runs (102 atoms): 1,299 to 2,030 s each on 16 vCPUs (AMD EPYC, Intel Xeon)."]}